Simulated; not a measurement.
{"formula": "Cu2InGaSe4", "space_group": "I-42m", "property": "Seebeck coefficient against doping and temperature", "of": {"carriers": "holes"}, "method": {"name": "Boltzmann equation at a constant relaxation time, on HSE06's bands with spin–orbit coupling", "program": "The DFT code and BoltzTraP2 26.3.1", "known_error": "In our tests on five undoped semimetals at 300 K, it had the wrong sign in two, and missed the measured coefficients by 8 to 79 μV/K, while it gave another, Fe₂VAl, a false gap of about 1 eV. In later tests with the DFT code on ScAs and WSi₂, whose bands overlap by over 1 eV, it had the right signs, and missed their small coefficients by up to 7 μV/K. In our tests on 16 doped crystals with gaps under 1 eV in r²SCAN, it missed 66 measured coefficients by 20 μV/K in the median, and nine in ten by under 70. Our tests had bands that were fitted to HSE06's levels at fewer k-points."}, "notes": ["Each mass is that of one parabolic band with as many holes and the same conductivity or Seebeck coefficient. Those are of the holes alone, and count the undoped crystal's own among them.", "The values without an axis are for grains of all orientations side by side.", "While one sign of carrier conducts, the coefficient depends on how the relaxation time changes with energy, and not on its length. The second set of values has scattering in proportion to the density of states, which in doped crystals missed measurements by more, nearly always falling short, and sometimes had the wrong sign.", "Doping only moves the Fermi level in the static crystal's bands, which is crude at 10²¹ per cm³. Phonon drag and polarons are left out, and whether the crystal can be so doped or so heated isn't calculated.", "The remaining notes are on the crystal's structure and ground state.", "r²SCAN puts Cu's and Ag's filled d levels too high, so such a compound's gap is typically 0.6 to 1.1 eV too narrow, and can close."], "caution": "Some of these results are doubtful; see the notes after them.", "values": {"net_doping_per_cm3": [1e+18, 1e+19, 1e+20, 1e+21], "seebeck_coefficient_microvolt_per_K": {"300 K": [489, 297, 134, 56], "600 K": [611, 414, 231, 103], "900 K": [490, 487, 299, 142]}, "seebeck_coefficient_with_scattering_by_density_of_states_microvolt_per_K": {"300 K": [393, 210, 76, 27], "600 K": [504, 322, 148, 50], "900 K": [-423, 318, 205, 72]}, "seebeck_coefficient_by_axis_microvolt_per_K": {"a": {"300 K": [488, 296, 134, 56], "600 K": [611, 415, 231, 105], "900 K": [495, 489, 301, 145]}, "c": {"300 K": [493, 299, 133, 55], "600 K": [610, 414, 230, 99], "900 K": [479, 483, 294, 134]}}, "conductivity_over_relaxation_time_1e18_per_ohm_m_s": {"300 K": [0.042, 0.41, 3.9, 34], "600 K": [0.038, 0.38, 3.7, 34], "900 K": [0.043, 0.36, 3.5, 33]}, "conductivity_over_relaxation_time_by_axis_1e18_per_ohm_m_s": {"a": {"300 K": [0.043, 0.43, 4.0, 35], "600 K": [0.039, 0.39, 3.8, 35], "900 K": [0.044, 0.37, 3.6, 34]}, "c": {"300 K": [0.039, 0.39, 3.7, 32], "600 K": [0.036, 0.36, 3.5, 32], "900 K": [0.041, 0.33, 3.3, 30]}}, "undoped_seebeck_coefficient_microvolt_per_K": {"600 K": -478, "900 K": -307}, "undoped_seebeck_coefficient_with_scattering_by_density_of_states_microvolt_per_K": {"600 K": -654, "900 K": -427}, "undoped_seebeck_coefficient_by_axis_microvolt_per_K": {"a": {"600 K": -473, "900 K": -304}, "c": {"600 K": -486, "900 K": -313}}, "undoped_conductivity_over_relaxation_time_1e18_per_ohm_m_s": {"600 K": 0.0017, "900 K": 0.042}, "undoped_conductivity_over_relaxation_time_by_axis_1e18_per_ohm_m_s": {"a": {"600 K": 0.0018, "900 K": 0.043}, "c": {"600 K": 0.0017, "900 K": 0.041}}, "undoped_carriers_of_each_sign_per_cm3": {"600 K": 6400000000000000.0, "900 K": 1.8e+17}, "fermi_level_below_the_valence_band_top_eV": {"300 K": [-0.07, -0.01, 0.08, 0.27], "600 K": [-0.22, -0.09, 0.04, 0.26], "900 K": [-0.39, -0.21, -0.02, 0.23]}, "conductivity_mass_in_electron_masses": {"300 K": [0.67, 0.68, 0.72, 0.83], "600 K": [0.74, 0.74, 0.77, 0.83], "900 K": [0.79, 0.79, 0.8, 0.85]}, "seebeck_mass_in_electron_masses": {"300 K": [0.97, 1.0, 1.1, 1.9], "600 K": [1.2, 1.3, 1.3, 1.9], "900 K": [1.5, 1.5, 1.6, 1.9]}, "highest_power_factor_over_relaxation_time_1e10_W_per_m_K2_s": {"300 K": 10, "600 K": 36, "900 K": 66}, "doping_at_that_power_factor_per_cm3": {"300 K": 1e+21, "600 K": 1e+21, "900 K": 1e+21}, "seebeck_coefficient_at_that_power_factor_microvolt_per_K": {"300 K": 56, "600 K": 103, "900 K": 142}, "with_a_coefficient_of_at_least_100_microvolt_per_K": {"highest_power_factor_over_relaxation_time_1e10_W_per_m_K2_s": {"300 K": 7.4}, "doping_at_that_power_factor_per_cm3": {"300 K": 2e+20}, "seebeck_coefficient_at_that_power_factor_microvolt_per_K": {"300 K": 102}}, "gap_of_these_bands_eV": 0.78}, "structure": {"cell": {"a": 5.708, "c": 11.356}, "sites": [["Cu", "4d", 0, 0.5, 0.25], ["In", "2a", 0, 0, 0], ["Ga", "2b", 0, 0, 0.5], ["Se", "8i", 0.2359, 0.2359, 0.3658]], "relaxed_in": "r²SCAN", "starting_structure": "a calculated one from the Alexandria database"}, "ground_state": {"method": "r²SCAN", "program": "dft", "energy_above_hull_meV_per_atom": 5, "magnetic_order": "none"}, "notes_on_the_results": {"notes": ["HSE06's levels were calculated at every k-point. A rough fit to them, from r²SCAN's bands, served only to choose the first of those k-points.", "The bands have a gap of 0.78 eV, against a gap of 0.08 eV in r²SCAN with spin–orbit coupling. HSE06 was made self-consistent on a thin k-mesh, which can widen a narrow gap by about 0.05 eV.", "Within 0.3 eV of their top, the valence bands have maxima at Γ (one valley), at Γ (one valley, 0.03 eV lower) and at Γ (one valley, 0.25 eV lower).", "The sums count the calculated bands' states within 1.2 eV of the band edges, with BoltzTraP2's limit on the Fermi function's argument (fd._FD_XMAX) set to 60. For the second set, our script finds the mean squared velocity at each energy in bins of 0.005 meV, on up to eight randomly shifted k-meshes.", "BoltzTraP2 interpolated the bands from 137 k-points that symmetry leaves distinct, and misses further points near the edges by about 2 meV. As a check, the sums were repeated with those further points in the interpolation, with other random shifts. That changes the given tables of Seebeck coefficients and conductivities by 2% or less, with a coefficient's size taken as at least 86 μV/K and at most 500.", "The undoped crystal's own electrons and holes change the coefficient by 10 μV/K or more up to 10¹⁸ per cm³ at 900 K, and the second set's often at heavier doping and lower temperature too. Those values hang on the gap, and on giving electrons and holes the same relaxation time.", "The undoped values hang on the gap, and the coefficient above all on the assumption that electrons and holes have the same relaxation time. At 600 K they hold only for a perfect crystal, since a real one's defects can outnumber so few carriers. At 300 K so few carriers cross the gap that they aren't given.", "The highest power factor is sought among the dopings of 10¹⁷ to 10²¹ per cm³ that give the coefficient the carriers' own sign, and leave the Fermi level within 0.5 eV of the gap. At 300, 600 and 900 K it is still rising at one of those limits. At 300 K its coefficient is under 100 μV/K in size, so the carriers' own conduction of heat would leave a poor thermoelectric."]}, "run_times": {"this_property": ["r²SCAN+SOC single point with band energies, 4 runs (8 atoms, 5×5×5 k-mesh): from 14 s (bands at 12 k-points) to 33 s (bands at 76 k-points) on 16 vCPUs (AMD EPYC), summing to 82 s.", "r²SCAN+SOC single point with band energies, 2 runs (8 atoms, 5×5×5 k-mesh): 28 s (bands at 5 k-points) and 30 s (bands at 4 k-points) on 4 vCPUs (AMD EPYC).", "Gaussian-process model of a hybrid's correction to the bands, 4 runs: 1 to 2 s each on 4 vCPUs (AMD EPYC), summing to 5 s.", "HSE06+SOC single point with band energies, 3 runs (8 atoms, 16 k-points, light settings): from 90 s to 1.7 min (both of those: bands at 14 k-points) on 16 vCPUs (AMD EPYC), summing to 5.0 min.", "HSE06+SOC single point with band energies, 2 runs (8 atoms, 16 k-points, light settings): 4.1 min (bands at 2 k-points) and 30 min (bands at 169 k-points) on 16 vCPUs (Intel Xeon).", "BoltzTraP2, band interpolation and Boltzmann transport, 2 runs (8 atoms, 8 bands): 28 s (137 irreducible k-points) and 28 s (169 irreducible k-points) on 4 vCPUs (AMD EPYC).", "BoltzTraP2, band interpolation and search for valleys (8 atoms, 8 bands, 137 irreducible k-points): 14 s on 4 vCPUs (AMD EPYC).", "Together these used 11 vCPU-hours."]}}